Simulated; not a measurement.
{"formula": "Sb2Se3", "space_group": "P2_1/c", "property": "band gap under pressure", "method": {"name": "r²SCAN+rVV10, from cells of slightly less and more volume with the shape and atoms relaxed, at 0 K", "program": "dft", "known_error": "In our tests of r²SCAN on nine mostly stiff crystals without moments, the gap's dE/d ln V was on average 1.0 eV from the measured one and its dE/dP 7 meV per GPa, though a soft crystal's error per GPa can be many times that."}, "notes": ["Its molecules, chains or layers are only weakly bound to one another, so the modulus, and any slope per GPa, is rough.", "The slopes leave out spin–orbit coupling, which can change them.", "The remaining notes are on the crystal's structure and ground state.", "Without spin–orbit coupling, a narrow gap in r²SCAN+rVV10 of a compound of Sb, Te, Hg or Tl can be too wide as well as too narrow."], "caution": "The crystal's structure or ground state is in some doubt; see the notes after the results.", "values": {"gap_slope_with_pressure_meV_per_GPa": -272, "gap_slope_with_log_volume_eV": 4.5, "least_direct_gap_slope_with_log_volume_eV": 4.58, "hydrostatic_bulk_modulus_GPa": 16.5}, "measured": ["Measured on Sb2Se3 (Pnma): bulk modulus 30 GPa (powder, pressure-volume equation of state).", "Measured on Sb2Se3 (Pnma): pressure slope of the gap -140 meV/GPa."], "structure": {"cell": {"a": 4.282, "b": 10.232, "c": 13.724, "beta": 107.64}, "sites": [["Sb", "4e", 0.0932, 0.1746, 0.4886], ["Sb", "4e", 0.3639, 0.1816, 0.76], ["Se", "4e", 0.0968, 0.606, 0.6015], ["Se", "4e", 0.3455, 0.0909, 0.345], ["Se", "4e", 0.4089, 0.7021, 0.3798]], "relaxed_in": "r²SCAN+rVV10", "starting_structure": "a calculated one from the Open Quantum Materials Database"}, "ground_state": {"method": "r²SCAN+rVV10", "program": "dft", "energy_above_hull_meV_per_atom": 25, "band_gap_eV": 1.12, "band_gap_with_spin_orbit_eV": 1.08, "magnetic_order": "none"}, "notes_on_the_results": {"notes": ["With 2% less and more volume (steps of 0.02 in ln V), and the shape and atoms relaxed, the pressure changes by +0.36 and −0.30 GPa, which is a bulk modulus of 16.5 GPa. Each 1% of volume changes a by 0.57%, b by 0.40% and c by 0.08%, and the angles too.", "The r²SCAN+rVV10 gap changes by −91 meV when squeezed and by +89 meV when stretched, so dE/d ln V is 4.50 eV and dE/dP is −272.4 meV per GPa.", "The least direct gap changes by −92 meV when squeezed and by +91 meV when stretched, so its dE/d ln V is 4.58 eV and its dE/dP is −277.3 meV per GPa.", "The remaining notes are on the crystal's structure and ground state.", "The crystal lies 25 meV per atom above another structure of this formula, a measured one (COD 1537807) in space group Pnma, whose strongest bonds, judged by their lengths, form chains."]}, "run_times": {"this_property": ["r²SCAN+rVV10 relaxation in a fixed cell, 7 runs (20 atoms, 72 k-points): from 19 s (1 step) to 57 s (6 steps) on 16 vCPUs (AMD EPYC), summing to 4.9 min.", "r²SCAN+rVV10 single point with band energies, 3 runs (20 atoms, 20 k-points): from 20 s (bands at 60 k-points) to 24 s (bands at 74 k-points) on 16 vCPUs (AMD EPYC), summing to 65 s.", "Together these used 95 vCPU-minutes."]}}